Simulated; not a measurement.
{"formula": "Y2CrAuC", "space_group": "P4/mmm", "property": "magnetocrystalline anisotropy and orbital moments", "method": {"name": "r²SCAN with spin–orbit coupling, in the projected form, by second variation, summed by tetrahedra", "program": "dft", "known_error": "On 20 ferromagnetic metals in our tests, given their measured structures and orders, it had the measured easy direction for 16 and the anisotropy constant within a factor of two for 10, but another order can reverse its sign. r²SCAN has no unique form for spins that can tilt. On 60 random magnets with small cells, in the DFT code but with smearing, older PAW data and coarser k-meshes, the spin–orbit part in its multicollinear form, which we trust less, differed from the projected form's by a median of 21%, and had the other sign for 6. In the projected form, second variation came within 10% of self-consistent runs for 56 of the 58 of those that had both."}, "notes": ["With so heavy an element, second variation can be a third off a self-consistent result.", "The anisotropy is for 0 K, and includes the dipolar energy. We haven't tested the orbital moments against measurements.", "The remaining notes are on the crystal's structure and ground state.", "r²SCAN puts the magnetic metals Cr, Fe and Co too low in energy beside many of their compounds, so one that has been made can seem unstable, most of all where that element is among its competing phases.", "r²SCAN can give a metal moments that are too large, or that the real one lacks, and can choose the wrong order."], "values": {"anisotropy_constant_MJ_per_m3": -10.8, "anisotropy_energy_meV_per_magnetic_atom": -6.5, "easy_plane_at_right_angles_to": "c", "direction_is_clear_of_the_k_point_error": true, "field_that_turns_it_out_of_the_plane_T": 88, "spin_magnetisation_T": 0.31, "orbital_moments_μB": {"spins along c": {"Y": -0.011, "Cr": -0.02, "C": -0.002}, "spins along a": {"Y": 0.008, "Cr": -0.036, "C": -0.002}}}, "structure": {"cell": {"a": 4.99, "c": 3.877}, "sites": [["Y", "2e", 0, 0.5, 0.5], ["Cr", "1a", 0, 0, 0], ["Au", "1c", 0.5, 0.5, 0], ["C", "1b", 0, 0, 0.5]], "relaxed_in": "r²SCAN", "starting_structure": "a calculated one from the Alexandria database"}, "ground_state": {"method": "r²SCAN", "program": "dft", "energy_above_hull_meV_per_atom": 32, "magnetic_order": "ferromagnetic"}, "notes_on_the_results": {"notes": ["Spin–orbit coupling is added to the collinear state by second variation. In r²SCAN the spin moments within atomic spheres are Y −0.03, Cr 2.33, C −0.22 μB.", "The spins lie in the plane at right angles to c. Along c they cost 6.51 meV per magnetic atom more, so K = −10.80 MJ/m³, to within about 0.27 from the k-points and how they are summed.", "In meV per magnetic atom, the energy along a less that along c is made of −6.28 from spin–orbit coupling in second variation with smearing, −0.22 from removing the smearing and +0.00 from the dipolar fields between the atoms (without a sample's shape). Half the change in each element's spin–orbit energy is Y +0.11, Cr −0.16, Au −5.87, C +0.01. That splits what two elements cause together equally between them, and would add up to the first part if second order were exact.", "Orbital moments are means over a site's atoms, projected on orthogonalised (Löwdin) atomic orbitals, in second variation, and positive where parallel to the atom's spin.", "As a magnet it has no easy axis, and so no magnetic hardness.", "The dipolar part is summed over the spin density of the run without spin–orbit coupling. It leaves out each atom's field on itself, taking an atom to be all the points that lie nearest to it. With touching spheres as the atoms, it would be −0.03 meV per magnetic atom, in place of +0.00.", "In its projected form, r²SCAN sees the spin density only along the direction that is being tested, so a tilt of the spins away from that direction has no exchange field.", "The finest k-mesh has 3,456 points. The directions' energies are summed on it by tetrahedra, which have no smearing but converge more slowly with the k-mesh. The density, the spin and orbital moments and the elements' shares have a Gaussian smearing of 0.1 eV. The PAW data and the cutoff, of 528 eV, are the defaults of the DFT code."]}, "run_times": {"this_property": ["r²SCAN single point (5 atoms, 432 k-points, spin-polarised): 16 s on 4 vCPUs (Intel Xeon).", "NumPy and SciPy, dipolar sum over the spin density: 3 s on 4 vCPUs (Intel Xeon).", "r²SCAN single point with force-theorem magnetic anisotropy, continued from the converged state (5 atoms, 432 k-points, 3,456-point k-mesh for the non-self-consistent bands, spin-polarised): 94 s on 4 vCPUs (Intel Xeon).", "Together these used 7.5 vCPU-minutes."]}}